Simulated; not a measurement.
{"property": "core-level binding energies and their shifts (XPS)", "surface": "Ru(0001), with a quarter layer of O in hcp hollows (2×2)", "species": "BH3 (borane), after a reaction on the surface. It is split into BH2 (bonded to the surface's O and Ru) and H (bonded to the surface's Ru). Within the adsorbate 1 B–H bond opened. Within the slab 2 Ru–O bonds opened.", "structure_from": "r²SCAN+rVV10 in our DFT code relaxed it, after a search with a learned potential. That search was for the whole adsorbate and met this product on the way, so other products may lie lower, and the barrier to it wasn't calculated. In that functional it lies at -2.88 eV from the clean slab and the free adsorbate.", "series": ["Core levels of the products of the adsorption of compounds of B on Ru(0001), with a quarter layer of O in hcp hollows (2×2), changing the ligands", "Core levels of the products of the adsorption of the compounds MH3 on Ru(0001), with a quarter layer of O in hcp hollows (2×2), changing the central atom M", "Core levels of the products of the adsorption of BH3 on the metals, nitrides and oxides that meet in selective deposition, changing the surface", "Core levels of the products of the adsorption of BH3 on Ru(0001), changing how the surface is ended"], "slab": "The slab was cut from the bulk crystal, with 4 atomic layers. The lowest 2 are held at the bulk's places. Here its cell has 64 Ru, 4 O, B and 3 H in all, on 1.01 nm², which makes 0.99 of the added species per nm².", "definition": "A binding energy is the energy that takes one electron out of that atom's core shell, with the other electrons relaxed and the nuclei held, as in the main line of an X-ray photoelectron spectrum (XPS). It counts from the Fermi level. For a shift from a gas, the clean face's work function is added. A shift is this line less the other, so that a positive one is a higher binding energy. Its initial-state part is the change in the depth of the shell's Kohn–Sham level without a hole, and its final-state part is the rest, which is negative where the hole is better screened. Satellites, multiplets and vibrations are left out.", "method": "Plane-wave PAW DFT in VASP 6.6.1, in r²SCAN, RPBE and PBEsol, all on that one structure, with a cutoff of 450 eV, real-space projectors, Gaussian smearing of 0.15 eV, a shifted 3×3 mesh, and the Coulomb kernel cut off across the vacuum. The PAW files are Ru, O, B and H. Each energy is the difference of two self-consistent total energies, with and without the hole (ΔSCF). The hole is spherical and has no spin, and the rest of the core is frozen. The runs have no spin. The electron goes to the Fermi level. Our own classical correction, for a charge and its mirror image with the calculated dipole, takes out the repulsion of the hole's periodic images. Charges are Bader's, from critic2, and count the hole's own. They're only a rough guide to a shift, since a hole makes its atom's basin swell, and the border between two atoms of one element moves easily. So a species' gain of Bader electrons overstates what the hole draws from the slab, most of all where its atom is bonded to the surface. A bond here is a distance within about 0.4 Å of the sum of two covalent radii.", "scale": "The calculation gives only differences, so each functional is made to match one measured line of each element, which no shift depends on: B 1s at 199.98 eV in BCl3 gas (as given by Beach, 1985); Ru 3d5/2 at 280 eV from the Fermi level in ruthenium (as given by the X-Ray Data Booklet); O 1s at 539.9 eV in H2O gas (as given by Ozaki et al., 2016).", "known_errors": "Our lab check was on faces of metals, clean and with atoms or small molecules. r²SCAN missed 19 measured shifts of the substrate's own top atoms by 0.07 eV on average, or 20% of their mean size (RPBE by 0.06 eV and PBEsol by 0.06 eV), and by 0.1 at most, and had the right sign in 15 of the 15 of 0.2 eV or more. It missed 34 binding energies by 0.20 eV on average, or 0.05% (RPBE by 0.26 eV and PBEsol by 0.27 eV), and by 0.7 at most. In a change of those from one species or surface to another it missed by 0.29 eV, or 23% of the changes' mean size. That met our own marks. It had no case like this one, with such a species on this sort of substrate, so these values' errors may be larger. On the molecules by which we chose the PAW files, r²SCAN's shifts differed on average from those of all-electron PySCF, whose whole core relaxes, by 0.10 eV for B (3%; 5 molecules; 0.12 eV in the final-state part alone), 0.34 eV for Ru (5%; 3 molecules; 0.07 eV in the final-state part alone) and 0.03 eV for O (2%; 8 molecules; 0.05 eV in the final-state part alone). In tests on Al, Cu or Ru, a line moved by 0.02 eV on average and 0.07 at most with the holes twice as far apart, at the same coverage (6 holes, in PBEsol); by 0.01 eV on average and 0.02 at most with a finer k-mesh (6 holes, in PBEsol); by 0.04 eV on average and 0.14 at most with a cutoff of 600 eV and exact projectors (6 holes, in r²SCAN). At the top of a tall species the holes' distance moved one by 0.11 eV. No thicker slab of a metal was tested. No shift of a surface species from a free molecule was checked against measurements, and such a one also has the error of the face's vacuum level. The lines are for this coverage, and include the field of the species in the other cells. In three PBEsol tests outside metals, a quarter of the coverage moved a line by 0.14 to 0.37 eV, or 14 to 27% of the species' change to the vacuum level. A line also depends on its structure: bonds 0.02 Å shorter moved one molecule's Hf 4f by 0.22 eV.", "not_calculated": "The lines of 1 further sort of atom in or beside the species.", "substrate": {"about": "Its own lines are of a hole in a supercell of 96 atoms of the bulk crystal, at the slab's calculated lattice. The scales' crystals have lattices of their own, so even a pure metal's line can differ a little from the one that sets its scale.", "binding_energy_eV": {"Ru 3d5/2": {"r²SCAN": 279.99, "RPBE": 280.0, "PBEsol": 279.99}}, "clean_face's_work_function_eV": {"r²SCAN": 5.21, "RPBE": 5.02, "PBEsol": 5.3}, "work_function_with_the_species_in_r²SCAN_eV": 5.4}, "lines": [{"line": "B 1s", "atom": "B1", "which_is": "B in BH2, bonded to 2 H, and to O and 3 Ru of the surface", "atoms_like_it_with_itself": 1, "bond_lengths_ang": {"H": [1.38, 1.39], "surface O": [1.32], "surface Ru": [2.24, 2.25, 2.26]}, "height_over_the_clean_face's_outermost_heavy_atom_ang": 0.4, "binding_energy_eV": {"r²SCAN": 189.66, "RPBE": 189.94, "PBEsol": 189.86}, "shifts": [{"from": "free BH3's B bonded to 3 H", "eV": {"r²SCAN": -2.97, "RPBE": -3.26, "PBEsol": -3.03}, "initial-state_part_in_r²SCAN_eV": 1.61, "final-state_part_in_r²SCAN_eV": -4.58}], "in_r²SCAN": {"bader_charge_without_and_with_the_hole_e": [1.54, 0.54], "species'_gain_of_bader_electrons_with_the_hole": 1.25, "correction_for_the_hole's_images_already_included_eV": 0.0}}, {"line": "Ru 3d5/2", "atom": "Ru2", "which_is": "surface Ru bonded to H and 9 Ru, and to B of the species", "atoms_like_it_with_itself": 2, "bond_lengths_ang": {"H": [1.75], "Ru": "2.59 to 2.73", "species B": [2.24]}, "height_over_the_clean_face's_outermost_heavy_atom_ang": -1.2, "binding_energy_eV": {"r²SCAN": 279.73, "RPBE": 279.75, "PBEsol": 279.74}, "shifts": [{"from": "the substrate's own line", "eV": {"r²SCAN": -0.26, "RPBE": -0.25, "PBEsol": -0.25}, "initial-state_part_in_r²SCAN_eV": -0.3, "final-state_part_in_r²SCAN_eV": 0.04}], "in_r²SCAN": {"bader_charge_without_and_with_the_hole_e": [0.04, -0.26], "range_of_the_like_atoms'_initial-state_shifts_from_this_one_eV": [0.0, 0.2], "correction_for_the_hole's_images_already_included_eV": 0.0}}, {"line": "O 1s", "atom": "O3", "which_is": "surface O bonded to Ru, and to B of the species", "atoms_like_it_with_itself": 1, "bond_lengths_ang": {"Ru": [2.12], "species B": [1.32]}, "height_over_the_clean_face's_outermost_heavy_atom_ang": 0.9, "binding_energy_eV": {"r²SCAN": 529.37, "RPBE": 529.44, "PBEsol": 529.58}, "in_r²SCAN": {"bader_charge_without_and_with_the_hole_e": [-1.31, -0.86], "correction_for_the_hole's_images_already_included_eV": -0.01}}, {"line": "Ru 3d5/2", "atom": "Ru4", "which_is": "surface Ru bonded to H, O and 9 Ru", "atoms_like_it_with_itself": 2, "bond_lengths_ang": {"H": [1.85], "O": [2.01], "Ru": "2.58 to 2.83"}, "height_over_the_clean_face's_outermost_heavy_atom_ang": -1.1, "binding_energy_eV": {"r²SCAN": 279.97, "RPBE": 279.97, "PBEsol": 279.97}, "shifts": [{"from": "the substrate's own line", "eV": {"r²SCAN": -0.02, "RPBE": -0.02, "PBEsol": -0.02}, "initial-state_part_in_r²SCAN_eV": 0.08, "final-state_part_in_r²SCAN_eV": -0.1}], "in_r²SCAN": {"bader_charge_without_and_with_the_hole_e": [0.31, -0.02], "range_of_the_like_atoms'_initial-state_shifts_from_this_one_eV": [0.0, 0.05], "correction_for_the_hole's_images_already_included_eV": 0.0}}, {"line": "Ru 3d5/2", "atom": "Ru5", "which_is": "surface Ru bonded to O and 9 Ru, and to B of the species", "atoms_like_it_with_itself": 1, "bond_lengths_ang": {"O": [2.12], "Ru": "2.57 to 2.80", "species B": [2.26]}, "height_over_the_clean_face's_outermost_heavy_atom_ang": -1.2, "binding_energy_eV": {"r²SCAN": 280.06, "RPBE": 280.06, "PBEsol": 280.06}, "shifts": [{"from": "the substrate's own line", "eV": {"r²SCAN": 0.07, "RPBE": 0.06, "PBEsol": 0.07}, "initial-state_part_in_r²SCAN_eV": 0.09, "final-state_part_in_r²SCAN_eV": -0.02}], "in_r²SCAN": {"bader_charge_without_and_with_the_hole_e": [0.2, -0.12], "correction_for_the_hole's_images_already_included_eV": 0.0}}], "agreement_of_the_functionals": {"shifts_whose_sign_they_agree_on": 2, "shifts_whose_sign_they_disagree_on": 0, "other_shifts_within_0.1_eV_of_zero_in_one_or_more": 2, "their_mean_span": "0.08 eV, or 9% of the shifts' mean size"}, "clean_face's_top_atoms'_binding_energies_in_r²SCAN_eV": ["O bonded to 3 Ru, 0.0 Å deep: 530.12", "Ru bonded to O and 9 Ru, 1.1 Å deep: 280.10", "Ru bonded to 9 Ru, 1.2 Å deep: 279.49", "Ru bonded to 12 Ru, 3.2 Å deep: 280.20"], "structure": {"about": "In Å, with z along the outward normal. The atoms with lines are numbered, and the rest of the species and the slab's nearest atoms follow.", "cell_ang": [[10.788, 0.0, 0.0], [-5.394, 9.343, 0.0], [0.0, 0.0, 19.0]], "atoms": ["B1 0.00 0.00 0.00", "Ru2 1.32 0.81 -1.62", "O3 0.00 -1.22 0.48", "Ru4 -0.04 3.14 -1.55", "Ru5 0.03 -1.59 -1.60", "H 1.14 0.77 0.13", "H -1.16 0.75 0.15", "Ru -1.36 0.84 -1.58", "H -1.32 3.98 -0.51", "O 1.42 3.94 -0.42", "Ru 1.36 -3.79 -1.58", "Ru 0.02 -3.11 -3.69", "Ru -1.34 3.88 -3.64", "Ru -0.01 1.61 -3.69", "Ru 1.36 -0.78 -3.68", "Ru 2.72 1.59 -3.66", "Ru -2.64 3.10 -1.54", "Ru 2.64 -1.58 -1.57", "Ru -1.34 -0.76 -3.68", "Ru -1.35 -3.83 -1.66", "Ru 1.35 3.91 -3.71", "Ru -1.35 5.50 -1.64", "Ru 2.79 3.09 -1.56", "Ru 4.05 0.89 -1.56", "Ru -2.74 -1.54 -1.63", "Ru 1.36 5.57 -1.57", "O 4.06 -0.77 -0.45", "Ru -4.01 0.78 -1.66"]}, "run_times": ["the ground state of a slab in VASP, in PBEsol and then RPBE and then r²SCAN (72 atoms): 1,444 s on 16 vCPUs (Intel Xeon).", "a core hole of a slab in VASP, in PBEsol and then RPBE and then r²SCAN, 5 runs (72 atoms): 1,031 to 3,017 s each on 16 vCPUs (AMD EPYC)."]}